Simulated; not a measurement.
{"formula": "DyPS4", "space_group": "I4_1/acd", "property": "point defect", "of": {"defect": "interstitial Li"}, "method": {"name": "HSE06 supercell at one k-point, with the atoms held where r²SCAN left them after a search in PBEsol, and corrected for its size", "program": "VASP 6.6.1, with our DFT code for the band gap and the permittivities, and pydefect 0.10.1 for the correction"}, "notes": ["Charges from +1 to −1 were calculated, in a supercell of 48 atoms whose images lie 10.7 Å apart. There, at one mean-value k-point, away from Γ, VASP relaxed seven defect structures with PBEsol, and then, with r²SCAN, the best at each charge that the defect held. A relaxation stops, often at its first step in the second functional, once it is predicted to gain under 4 meV more in the first or 8 meV in the second, and that gain is counted. One that runs out of steps may have up to 50 meV left. The size correction (after Kumagai and Oba) uses a static permittivity of 10.3 to 11.7 by axis.", "Only its likeliest places were calculated, so a lower one may have been missed. Only the nearest neighbours are listed, so longer bonds may be left out.", "The remaining notes are on the crystal's structure and ground state.", "Dy is calculated as trivalent, with its 4f electrons held in the core, so their moment and levels are left out. Its PAW file is pslibrary's, regenerated with an added f projector that was set by agreement with VASP.", "The gap in r²SCAN is usually too narrow, but the 4f levels that are left out, above all Pr's and Tb's, can really lie inside a wide gap, and make the real one narrower still."], "caution": "Some of these results are doubtful; see the notes after them.", "structure": {"origin_choice": 2, "cell": {"a": 10.723, "c": 19.05}, "sites": [["Dy", "8a", 0, 0.25, 0.375], ["Dy", "8b", 0, 0.25, 0.125], ["P", "16e", 0.0376, 0, 0.25], ["S", "32g", 0.0661, 0.0042, 0.8394], ["S", "32g", 0.0878, 0.1134, 0.0033]], "relaxed_in": "r²SCAN", "starting_structure": "a measured one from the Crystallography Open Database"}, "values": {"host_band_gap_eV": 3.21, "stable_charges": [1], "further_charges_may_be_stable": true, "transition_levels": []}, "ground_state": {"method": "r²SCAN", "program": "our DFT code", "energy_above_hull_meV_per_atom": 0, "magnetic_order_without_4f_moments": "none"}, "notes_on_the_results": {"notes": ["VASP then ran HSE06 on two of the defect's structures and on the perfect cell, with the atoms held. Those are the states that were stable in r²SCAN or might become so, and the hybrid hasn't tested any other charge. The valence-band top is the perfect cell's highest level, moved by r²SCAN's step from its k-point to the true top, and the gap of 3.2 eV is HSE06's by our DFT code. The 4f electrons of Dy are held in the core, so any band edge, level or trapping that they would bring is left out.", "The study in r²SCAN has these doubts. A charge more negative than 0 would be unusual for this defect, and isn't counted. Whether a charge more negative than +1 is stable isn't known, since that turns on an energy that this method can't give. The hybrid ran only on its structures, so a level beside a charge of −1 isn't settled here either.", "As the Fermi level rises through the gap, the defect's charge seems to go from +1 to −1. (+1/−1) isn't settled: at a charge of 0, the search for a trapped electron found only one that has at most a quarter of its orbital on any one atom, and whose depth this method can't give. Such a carrier can still be a small polaron that one atom shares with its neighbours. By r²SCAN or r²SCAN+rVV10, with the self-interaction taken out, most that we examined had over two thirds of their orbital on seven atoms. Whatever that state's energy, the charges +1 and −1 cross 2.69 eV above the valence-band top and 0.52 eV below the conduction-band bottom, so the donor level is at least that deep. The charge of −1 may not be stable at all, since the state at a charge of 0 may lie lower.", "Counting from the valence-band top, the study from r²SCAN's energies, in the same gap, has (+1/−1) unsettled at 2.67 eV. Not all of that study's levels are settled.", "At a charge of +1, it has 4 S at 2.38 Å and 2 P at 2.82 to 2.85 Å. At a charge of −1, it has 5 S at 2.49 to 2.84 Å and 1 P at 2.87 Å, and one P atom has moved 0.7 Å off its site.", "At a charge of −1 the defect has more electrons than its kind usually holds. The extra electrons may be trapped on the host's atoms beside it, and no run shows whether they would be lower if trapped far away.", "HSE06 often makes so wide a gap too narrow, by a few tenths of an eV or, in the widest, by over 2 eV, so levels may lie further from one edge or both than is given, and one just inside the true gap may be missed."], "on_the_method": {"known_error": "This sort of defect wasn't checked systematically, but donors' levels deeper than 0.1 eV were 0.3 eV from measured ones on average, and anion vacancies' 0.5 eV."}}, "run_times": {"this_property": ["Our DFT code, r²SCAN single point (48 atoms, 16 k-points): 21 s on 4 vCPUs (Intel Xeon).", "Our DFT code, HSE06 single point with band energies (48 atoms, 2×2×2 k-mesh, bands at 2 k-points): 3.8 min on 32 vCPUs (AMD EPYC).", "Our DFT code, r²SCAN single point with band energies (48 atoms, 16 k-points, bands at 4 k-points): 16 s on 16 vCPUs (AMD EPYC).", "Our DFT code, r²SCAN DFPT Γ-point phonons, permittivity and Born charges with their ground state (48 atoms, 16 k-points, 16-point k-mesh for the field's response in a reduced basis): 17 min on 32 vCPUs (AMD EPYC).", "pydefect, finite-size charge corrections, 16 runs: 2 to 4 s each on 4 vCPUs, summing to 47 s.", "Its runs, timed or not, include those on the perfect crystal, and the semilocal search for the defect's structures."]}}